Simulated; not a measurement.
{"formula": "ScFePt2", "space_group": "P4/mmm", "property": "magnetocrystalline anisotropy and orbital moments", "method": {"name": "r²SCAN with spin–orbit coupling, in the projected form, by second variation, summed by tetrahedra", "program": "dft", "known_error": "On 20 ferromagnetic metals in our tests, given their measured structures and orders, it had the measured easy direction for 16 and the anisotropy constant within a factor of two for 10, but another order can reverse its sign. r²SCAN has no unique form for spins that can tilt. On 60 random magnets with small cells, in the DFT code but with smearing, older PAW data and coarser k-meshes, the spin–orbit part in its multicollinear form, which we trust less, differed from the projected form's by a median of 21%, and had the other sign for 6. In the projected form, second variation came within 10% of self-consistent runs for 56 of the 58 of those that had both."}, "notes": ["With so heavy an element, second variation can be a third off a self-consistent result.", "The anisotropy is for 0 K, and includes the dipolar energy. We haven't tested the orbital moments against measurements.", "The remaining notes are on the crystal's structure and ground state.", "r²SCAN puts the magnetic metals Cr, Fe and Co too low in energy beside many of their compounds, so one that has been made can seem unstable, most of all where that element is among its competing phases.", "r²SCAN can give a metal moments that are too large, or that the real one lacks, and can choose the wrong order."], "values": {"anisotropy_constant_MJ_per_m3": 8.17, "anisotropy_energy_meV_per_magnetic_atom": 3.1, "easy_axis": "c", "direction_is_clear_of_the_k_point_error": true, "orbital_moments_μB": {"spins along c": {"Fe": 0.061}, "spins along a": {"Fe": 0.048}}}, "structure": {"cell": {"a": 4.051, "c": 3.746}, "sites": [["Sc", "1a", 0, 0, 0], ["Fe", "1c", 0.5, 0.5, 0], ["Pt", "2e", 0, 0.5, 0.5]], "relaxed_in": "r²SCAN", "starting_structure": "a calculated one from the Alexandria database"}, "ground_state": {"method": "r²SCAN", "program": "dft", "energy_above_hull_meV_per_atom": 69, "magnetic_order": "antiferromagnetic"}, "notes_on_the_results": {"notes": ["In the calculated order, spins are parallel out to 3.75 Å, and opposed in all of the Fe–Fe pairs at 4.05 Å and in all at 5.52 Å. The real crystal's pattern can be another.", "Spin–orbit coupling is added to the collinear state by second variation. In r²SCAN the spin moments within atomic spheres are Fe ±3.05 μB.", "The easy axis is c. Spins at right angles to it, along a, cost 3.13 meV per magnetic atom more, so K = 8.17 MJ/m³, to within about 0.18 from the k-points and how they are summed.", "In meV per magnetic atom, the energy along a less that along c is made of +3.05 from spin–orbit coupling in second variation with smearing, +0.05 from removing the smearing and +0.03 from the dipolar fields between the atoms (without a sample's shape). Half the change in each element's spin–orbit energy is Sc −0.07, Fe +0.52, Pt +2.25. That splits what two elements cause together equally between them, and would add up to the first part if second order were exact.", "Orbital moments are means over a site's atoms, projected on orthogonalised (Löwdin) atomic orbitals, in second variation, and positive where parallel to the atom's spin.", "The dipolar part is summed over the spin density of the run without spin–orbit coupling. It leaves out each atom's field on itself, taking an atom to be all the points that lie nearest to it.", "In its projected form, r²SCAN sees the spin density only along the direction that is being tested, so a tilt of the spins away from that direction has no exchange field.", "The finest k-mesh has 3,456 points. The directions' energies are summed on it by tetrahedra, which have no smearing but converge more slowly with the k-mesh. The density, the spin and orbital moments and the elements' shares have a Gaussian smearing of 0.1 eV. The PAW data and the cutoff, of 627 eV, are the defaults of the DFT code."]}, "run_times": {"this_property": ["r²SCAN single point (8 atoms, 432 k-points, spin-polarised): 48 s on 4 vCPUs (Intel Xeon).", "NumPy and SciPy, dipolar sum over the spin density: 8 s on 4 vCPUs (Intel Xeon).", "r²SCAN single point with force-theorem magnetic anisotropy, continued from the converged state (8 atoms, 432 k-points, 3,456-point k-mesh for the non-self-consistent bands, spin-polarised): 7.5 min on 4 vCPUs (Intel Xeon).", "Together these used 34 vCPU-minutes."]}}